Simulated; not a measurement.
{"formula": "V2Mn21C6", "space_group": "P1", "property": "magnetic ground state among collinear orders", "method": {"name": "r²SCAN", "program": "dft", "known_error": "On metals of V to Ni other than oxides and halides in our tests, it told rightly whether a magnet has a net moment or is an antiferromagnet in 82 of 96, made strong magnets' net moments 14% too large on average, and gave moments to 13 of 22 that have no magnetic order. Its competing phases and elements may have used any of our builds. Put on one zero, their energies agreed within 0.13 meV per atom in nine of ten, but about one magnetic run in fifty ended in another state."}, "notes": ["The moments are spins alone, and a site's is that within a sphere whose radius is about 0.4 of its atom's shortest bond.", "A label such as V1 counts that element's sites, in the structure's order.", "Moments that are too large can reverse the polarisation's sign, as they do in iron.", "The crystal's structure is within 0.1 Å of space group C2/m.", "In our tests r²SCAN made most magnetic metals' net moments too large, a few by over half. A weak moment can be several times too large, and even a large one may not be real.", "r²SCAN's large moments on Mn made several metals' volumes over 5% too large in our tests."], "caution": "Some of these results are doubtful; see the notes after them.", "structure": {"cell": {"a": 7.541, "b": 7.549, "c": 7.573, "alpha": 60.39, "beta": 60.58, "gamma": 60.16}, "sites": [["V", "1a", 0, 0, 0], ["V", "1a", 0.4912, 0.5051, 0.4845], ["Mn", "1a", 0.0925, 0.6392, 0.6331], ["Mn", "1a", 0.2335, 0.2646, 0.5829], ["Mn", "1a", 0.2341, 0.6086, 0.234], ["Mn", "1a", 0.2409, 0.9176, 0.5954], ["Mn", "1a", 0.2452, 0.2502, 0.2507], ["Mn", "1a", 0.25, 0.5803, 0.9023], ["Mn", "1a", 0.2524, 0.2404, 0.9095], ["Mn", "1a", 0.2544, 0.9021, 0.2558], ["Mn", "1a", 0.3975, 0.8688, 0.8578], ["Mn", "1a", 0.5808, 0.2631, 0.2395], ["Mn", "1a", 0.5897, 0.257, 0.9008], ["Mn", "1a", 0.5906, 0.915, 0.2469], ["Mn", "1a", 0.6265, 0.6323, 0.625], ["Mn", "1a", 0.6272, 0.1074, 0.6269], ["Mn", "1a", 0.63, 0.6383, 0.0912], ["Mn", "1a", 0.8596, 0.8665, 0.3991], ["Mn", "1a", 0.8608, 0.8716, 0.8647], ["Mn", "1a", 0.8618, 0.4006, 0.8626], ["Mn", "1a", 0.9054, 0.2508, 0.5817], ["Mn", "1a", 0.9055, 0.5828, 0.2431], ["Mn", "1a", 0.9067, 0.2429, 0.2482], ["C", "1a", 0.5232, 0.9794, 0.5225], ["C", "1a", 0.5237, 0.5388, 0.966], ["C", "1a", 0.5255, 0.9695, 0.9653], ["C", "1a", 0.963, 0.5326, 0.5275], ["C", "1a", 0.9647, 0.976, 0.523], ["C", "1a", 0.9673, 0.5257, 0.9668]], "relaxed_in": "r²SCAN", "starting_structure": "a calculated one from the Alexandria database"}, "values": {"magnetic_order": "ferrimagnetic", "kind_of_order_is_decided_in_this_method": false, "net_moment_μB_per_formula_unit": 5.27, "magnetisation_T": 0.2, "site_moments_μB": {"V1": -1.67, "V2": 1.66, "Mn5": 3.25, "Mn9": 1.51, "Mn1": -1.78, "Mn14": -2.42, "Mn18": 2.33, "Mn17": 2.67, "Mn13": -2.66, "Mn15": -1.29, "Mn16": 1.46, "Mn12": 2.74, "Mn20": -2.65, "Mn8": -2.87, "Mn3": 2.87, "Mn7": 2.65, "Mn2": -2.68, "Mn11": 2.52, "Mn19": -0.94, "Mn6": -2.28, "Mn4": 2.7, "Mn10": -2.79, "Mn21": 2.73, "C3": -0.05, "C4": 0.06}, "spin_polarisation_at_fermi_level_percent": -11, "list_of_orders": [{"order": "the ground state's order (spins opposed in all of the Mn–Mn pairs at 2.43 Å, all of the Mn–V pairs at 2.47 Å, all of the Mn–Mn pairs at 2.51 Å, half of the other Mn–Mn pairs at 2.57 Å and half of the Mn–Mn pairs at 2.67 Å)", "energy_meV_per_magnetic_atom": -88}, {"order": "spins opposed in none of the Mn–Mn pairs at 2.43 Å, all of the Mn–V pairs at 2.47 Å, all of the Mn–Mn pairs at 2.51 Å, 1/3 of the other Mn–Mn pairs at 2.57 Å and half of the Mn–Mn pairs at 2.67 Å", "energy_meV_per_magnetic_atom": -47}, {"order": "spins opposed in none of the Mn–Mn pairs at 2.43 Å, all of the Mn–V pairs at 2.47 Å, none of the Mn–Mn pairs at 2.51 Å, all of the other Mn–Mn pairs at 2.57 Å and none of the Mn–Mn pairs at 2.67 Å", "energy_meV_per_magnetic_atom": -45}, {"order": "Mn opposed to V (spins opposed in none of the Mn–Mn pairs at 2.43 Å, all of the Mn–V pairs at 2.47 Å, none of the Mn–Mn pairs at 2.51 Å, none of the other Mn–Mn pairs at 2.57 Å and none of the Mn–Mn pairs at 2.67 Å)", "energy_meV_per_magnetic_atom": 0}]}, "ground_state": {"method": "r²SCAN", "program": "dft", "energy_above_hull_meV_per_atom": 119}, "notes_on_the_results": {"notes": ["By their coarse meshes of k-points, the list's energies can be several meV off.", "The polarisation is averaged over about 0.1 eV, and is negative since it favours the minority spin.", "The crystal's relaxation began in space group Fm-3m with 29 atoms in the primitive cell, and didn't keep that symmetry.", "The magnetic order is undecided, since the lowest states are too close to rank with confidence. One of them has a net moment of 4.1 μB per formula unit, and the values are for another. Spins are opposed in all of the Mn3–Mn8 pairs at 2.38 Å and in all of the Mn10–Mn21 pairs at 2.42 Å.", "This is the lowest state found from 97 collinear starts. The list's distances and energies, per V or Mn atom, are from rougher runs with fewer k-points, on one structure from earlier in the search, far from the final one. With the two compared states relaxed and with the full k-points, this state lies 82 meV per V or Mn atom below the state that parallel spins led to. Some spins of a parallel start turned over by themselves, so there is no relaxed parallel state to compare with. The list leaves out further states, from +5.2 up.", "By our own fit to the orders' energies, the couplings compete. So a non-collinear order, which this search leaves out, may be lower."]}}